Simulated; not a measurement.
{"formula": "DyPN2", "space_group": "Pmmn", "property": "orbital make-up of the electronic states", "method": {"name": "r²SCAN, with Löwdin's projections of the states", "program": "our DFT code", "known_error": "In our tests on 61 crystals, our DFT code and VASP agreed within 0.05 eV on a centre and 1 point on a share nine times in ten, but another choice of orbitals often changes a share by 10 to 60% of itself, and typically moves a centre by 0.1 eV, or by 0.3 for an early metal's d and 0.7 for a metal's p."}, "notes": ["Our DFT code projects the states on free atoms' orbitals, made orthogonal by Löwdin's method, and our own script averages over energy, so counts and shares are approximate.", "A shell's centre is the mean energy of the middle 80% of its filled states, over all its element's atoms, and its marks are the means around their 10% and 90% points. Its count includes its share of the bonds, so a formally empty shell has one too.", "What a shell has below the lowest energy that is counted, as in the 2s bands of N, O and F, is left out, so its count can be short.", "Energies are from the valence-band top, and states are counted down to −12 eV. A shell may have gaps between its marks, so its centre is a mean and needn't be a level. Weight in a distant band can pull a mark far out, and the centre too.", "The shares of the highest filled and the lowest empty state are means over any states that are degenerate with them. Those within 0.3 eV can differ, since a flatter band nearby can outweigh that state.", "The rest of the states lies in shells that aren't named, such as most elements' outer s, or in no orbital, as between the atoms. Most metals' empty p shells aren't projected on, so their neighbours' counts and shares take in part of that weight.", "The d shell of Dy is wide enough to take in part of the neighbours' states, so its weight in the filled states can be too high.", "The remaining notes are on the crystal's structure and ground state.", "Dy is calculated as trivalent, with its 4f electrons held in the core, so their moment and levels are left out. Its PAW file is pslibrary's, regenerated with an added f projector that was set by agreement with VASP."], "values": {"filled_shells": {"Dy 5d": {"electrons_per_atom": 1.4, "centre_eV": -3.59, "lower_mark_eV": -6.8, "upper_mark_eV": -1.3}, "P 3p": {"electrons_per_atom": 2.1, "centre_eV": -4.37, "lower_mark_eV": -6.1, "upper_mark_eV": -1.3}, "N 2p": {"electrons_per_atom": 4.2, "centre_eV": -3.28, "lower_mark_eV": -6.2, "upper_mark_eV": -1.0}}, "shares_within_0.3_eV_of_the_valence_band_top_percent": {"N 2p": 65, "P 3p": 12, "Dy 5d": 3, "the rest": 20}, "shares_within_0.3_eV_of_the_conduction_band_bottom_percent": {"P 3p": 45, "N 2p": 28, "Dy 5d": 22, "the rest": 5}, "shares_of_the_highest_filled_state_percent": {"N 2p": 67, "P 3p": 12, "Dy 5d": 1, "the rest": 20}, "shares_of_the_lowest_empty_state_percent": {"P 3p": 42, "Dy 5d": 29, "N 2p": 25, "the rest": 4}}, "structure": {"origin_choice": 2, "cell": {"a": 3.589, "b": 5.684, "c": 6.064}, "sites": [["Dy", "2a", 0.25, 0.25, 0.1471], ["P", "2a", 0.25, 0.25, 0.6535], ["N", "4e", 0.25, 0.0181, 0.8008]], "relaxed_in": "r²SCAN", "starting_structure": "a calculated one from the Alexandria database"}, "ground_state": {"method": "r²SCAN", "program": "our DFT code", "energy_above_hull_meV_per_atom": 259, "magnetic_order_without_4f_moments": "none"}, "notes_on_the_results": {"notes": ["The remaining notes are on the crystal's structure and ground state.", "At its size, the gap in r²SCAN is typically 20 to 40% too narrow, by our tests, and can be under half the real one."]}, "run_times": {"this_property": ["Our DFT code, r²SCAN single point with density of states (8 atoms, 200 k-points, 1,440-point k-mesh for the density of states): 13 s on 16 vCPUs (Intel Xeon)."]}}